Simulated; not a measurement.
{"formula": "KVO2(HPO4)", "space_group": "Pbca", "property": "band gap", "method": {"name": "HSE06, without phonons or spin–orbit coupling, but for the values that name the coupling", "program": "dft", "known_error": "In our tests on 25 oxides of early transition metals to which it gave 2 to 4 eV, HSE06 missed the measured gap, mostly an edge of absorption, by 0.4 eV on average, and was usually too wide."}, "values": {"band_gap_eV": 3.83, "gap_type": "direct", "valence_top_at": "Γ", "conduction_bottom_at": "Γ", "least_direct_gap_eV": 3.83, "band_gap_with_spin_orbit_eV": 3.83}, "structure": {"cell": {"a": 6.69, "b": 9.189, "c": 16.92}, "sites": [["K", "8c", 0.2297, 0.187, 0.1053], ["V", "8c", 0.0209, 0.5502, 0.7597], ["H", "8c", 0.2089, 0.1019, 0.4578], ["P", "8c", 0.1978, 0.1115, 0.9068], ["O", "8c", 0.0301, 0.1199, 0.2771], ["O", "8c", 0.0356, 0.0451, 0.8528], ["O", "8c", 0.1076, 0.634, 0.8581], ["O", "8c", 0.1276, 0.2477, 0.9471], ["O", "8c", 0.2227, 0.106, 0.7229], ["O", "8c", 0.2424, 0.5011, 0.474]], "relaxed_in": "r²SCAN", "starting_structure": "a calculated one from the Materials Project"}, "ground_state": {"method": "r²SCAN", "program": "dft", "energy_above_hull_meV_per_atom": 0, "band_gap_eV": 2.57, "magnetic_order": "none"}, "notes_on_the_results": {"notes": ["Spin–orbit coupling doesn't change the gap in r²SCAN on this structure, and so is taken not to change HSE06's."]}, "run_times": {"this_property": ["HSE06 single point with band energies (80 atoms, 6 k-points, bands at 6 k-points): 1.9 min on 32 vCPUs (Intel Xeon).", "r²SCAN+SOC single point with band energies (80 atoms, 12 k-points, with a search for the band edges over many further k-points): 60 s on 16 vCPUs (AMD EPYC).", "Together these used 78 vCPU-minutes.", "Of these, the runs added for a study of the band edges with spin–orbit coupling (methods run: r²SCAN+SOC) used 16 vCPU-minutes.", "A calculation may also rest on runs that weren't added for it."]}}